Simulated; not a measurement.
{"formula": "BaPtBi", "space_group": "P-6m2", "property": "relaxed structure and formation energy", "method": {"name": "r²SCAN+rVV10", "program": "dft"}, "notes": ["A learned potential took the relaxation's first steps, and DFT finished it. No distortion of lower symmetry was looked for, except any that an order of spins or orbitals brings, so the crystal may be unstable against one.", "The hull is built from a list of measured and predicted phases of these elements, in the same method. Most of those were relaxed by a learned potential and then loosely by DFT, which in a few left the potential's cell as it was.", "In our tests the cohesive energies of 22 transition metals missed by 0.4 eV per atom on average, and a compound carries its elements' errors in proportion.", "Without spin–orbit coupling, which lowers free atoms of Tl, Pb, Bi and Po, the cohesive energy is too high.", "The states at the Fermi level are averaged over about 0.1 eV.", "A label such as Ba1 counts that element's sites, in the structure's order.", "The formation energy is relative to bcc Ba, fcc Pt and rhombohedral Bi."], "caution": "Some of these results are doubtful; see the notes after them.", "values": {"formation_energy_eV_per_atom": -0.859, "energy_above_hull_meV_per_atom": 15, "cohesive_energy_eV_per_atom": 4.49, "band_gap_eV": 0.0, "states_at_fermi_level_per_eV_per_atom": 0.76, "unenhanced_sommerfeld_coefficient_mJ_per_K2_per_mol_of_atoms": 1.79, "density_g_per_cm3": 9.74, "volume_Å3_per_atom": 30.78, "magnetic_order": "ferromagnetic", "kind_of_order_is_decided_in_this_method": false, "net_moment_μB_per_formula_unit": 0.09, "formation_energy_with_spin_orbit_eV_per_atom": -0.808, "band_gap_with_spin_orbit_eV": 0.0, "states_at_fermi_level_with_spin_orbit_per_eV_per_atom": null, "dimensions_of_bonding": 3, "is_polar": false, "nearest_neighbours_Å": {"Pt–Bi": 2.71, "Ba–Bi": 3.59, "Ba–Pt": 3.6}, "neighbours": {"Ba1": "6 Bi at 3.59 Å and 6 Pt at 3.65 Å", "Ba2": "6 Pt (3 at 3.60 and 3 at 3.64 Å) and 6 Bi (3 at 3.64 and 3 at 3.66 Å)", "Pt1": "3 Bi at 2.71 Å and 6 Ba at 3.64 Å", "Pt2": "3 Bi at 2.72 Å and 6 Ba (3 at 3.60 and 3 at 3.65 Å)", "Bi1": "3 Pt at 2.71 Å and 6 Ba at 3.64 Å", "Bi2": "3 Pt at 2.72 Å and 6 Ba (3 at 3.59 and 3 at 3.66 Å)"}, "lowest_mixture_of_other_formulas": [{"formula": "BaPt2Bi2", "space_group": "P2_1/m", "share_of_atoms": 0.5, "formation_energy_eV_per_atom": -0.691, "structure_is_by_analogy": true}, {"formula": "Ba5Bi4", "space_group": "Cmce", "share_of_atoms": 0.3, "formation_energy_eV_per_atom": -1.187, "structure_is_by_analogy": true}, {"formula": "BaPt2", "space_group": "Fd-3m", "share_of_atoms": 0.2, "formation_energy_eV_per_atom": -0.863, "structure_is_from": "the Materials Project"}], "energy_above_that_mixture_meV_per_atom": 15}, "structure": {"cell": {"a": 4.702, "c": 14.467}, "sites": [["Ba", "1a", 0, 0, 0], ["Ba", "2g", 0, 0, 0.3327], ["Pt", "1d", "1/3", "2/3", 0.5], ["Pt", "2i", "2/3", "1/3", 0.1689], ["Bi", "1f", "2/3", "1/3", 0.5], ["Bi", "2h", "1/3", "2/3", 0.1629]], "relaxed_in": "r²SCAN+rVV10", "before_relaxation": {"source": "a calculated one from the Alexandria database", "space_group": "P-6m2", "cell": {"a": 4.763, "c": 14.804}, "sites": [["Ba", "1a", 0, 0, 0], ["Ba", "2g", 0, 0, 0.3328], ["Pt", "1d", "1/3", "2/3", 0.5], ["Pt", "2i", "2/3", "1/3", 0.169], ["Bi", "1f", "2/3", "1/3", 0.5], ["Bi", "2h", "1/3", "2/3", 0.1631]]}}, "notes_on_the_results": {"notes": ["The values with spin–orbit coupling rest on a further run, with no atom moved and the spins started along c. All the others leave it out. In our tests on four compounds of Pb, formation energies lay 0.12 eV per atom below measured enthalpies on average without the coupling, and 0.03 below with it. Its states at the Fermi level have no value with spin–orbit coupling, since the further runs, on their own k-points, don't agree well enough with the ground state.", "Another structure of this formula, one built by analogy with a form of BaPtSb, in space group P-6m2 too but with its atoms arranged differently, lies 5 meV per atom below the crystal. That structure has a formation energy of −0.864 eV per atom and 30.6 Å³ per atom, and is listed with 3 atoms in its primitive cell. On its own mesh of k-points, that structure's gap is zero in r²SCAN+rVV10.", "The magnetic order is undecided, since a rougher run with opposed spins, which are slight within the atomic spheres, ended near or below parallel spins and wasn't followed up. DFT often gives a metal weak moments that the real one lacks, so this one's may not be real."], "on_the_method": {"known_error": "On compounds with a large volume per atom in our tests, it missed measured formation enthalpies by 0.06 eV per atom and volumes by 1.7% on average. Its competing phases and elements may have used any of our builds. Put on one zero, their energies agreed within 0.13 meV per atom in nine of ten, but about one magnetic run in fifty ended in another state."}}, "run_times": {"relaxation_and_ground_state": ["The learned potential PET-MAD, first guess at the structure, which DFT may not use (9 atoms): 10 s on 4 vCPUs (AMD EPYC).", "r²SCAN+rVV10 single point, 7 runs (9 atoms): from 15 s (192 k-points, light settings) to 30 s (192 k-points, spin-polarised, light settings) on 4 vCPUs (AMD EPYC), summing to 2.9 min.", "r²SCAN+rVV10 single point, 6 runs (spin-polarised): from 8 s (9 atoms, 192 k-points, light settings) to 29 s (18 atoms, 128 k-points, light settings) on 16 vCPUs (AMD EPYC), summing to 2.0 min.", "r²SCAN+rVV10 relaxation, 3 runs (9 atoms): from 17 s (484 k-points, 4 steps) to 35 s (484 k-points, spin-polarised, 4 steps) on 16 vCPUs (AMD EPYC), summing to 75 s.", "r²SCAN+rVV10 single point with band energies (9 atoms, 484 k-points, bands at 90 k-points, spin-polarised): 35 s on 16 vCPUs (AMD EPYC).", "r²SCAN+rVV10 single point with density of states (9 atoms, 72 k-points, 576-point k-mesh for the density of states, spin-polarised): 26 s on 16 vCPUs (AMD EPYC).", "r²SCAN+rVV10+SOC single point with density of states (9 atoms, 72 k-points, 576-point k-mesh for the density of states): 44 s on 16 vCPUs (AMD EPYC).", "Together these used 93 vCPU-minutes."]}}